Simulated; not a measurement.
{"property": "capture of carriers at a defect's level", "host": "rock-salt MgO", "formula": "MgO", "space_group": "Fm-3m", "defect": "Sn on a site of Mg", "symbol": "Sn_Mg", "level": "(+1/0)", "series": ["Capture at the levels of Sn_Mg in rock-salt MgO", "Capture at the (+1/0) level of Sn_Mg in rock-salt MgO, alone and with a neighbouring defect", "Capture at the (+1/0) level of defects on a site of Mg in rock-salt MgO", "Capture at the (+1/0) level of Sn on a cation's site, in several hosts"], "method": "Every value is calculated by DFT, and not measured, in our plane-wave PAW DFT code. Each is under its method's name: the screened hybrid HSE06; DD-r²SCAN, which is r²SCAN with a share of 1/ε∞ = 0.333 of unscreened exact exchange; the middle-range hybrid HISS; or plain r²SCAN, whose gap is too narrow. The cell has 160 sites, on r²SCAN's lattice, with one mean-value k-point and smooth cutoffs centred on 510 eV (HSE06 and HISS) and 540 eV (DD-r²SCAN and r²SCAN). Each charge's start came from a search of many sites, shapes and spins in r²SCAN and HSE06. HSE06 relaxed those starts. To find two states that a downhill path joins, one charge's structure is then given the other charge and relaxed. Each method relaxed both states at those spins, and followed each along the line through the minima, with closed shells kept unpolarised. Lower electronic states were searched for at both minima's structures, and not at the other points. The points take a looser SCF tolerance than the default, which moved a test's energy by under 0.2 meV. Where the carrier leaves its orbital on the defect, the difference of the two curves is extended as a straight line. Levels have Kumagai and Oba's correction (Phys. Rev. B 89, 195205), and count from that method's own band edges. The ions beyond the cell are added, as a second vibration that a point charge displaces, to the relaxation energies, Huang–Rhys factors, light, barriers and cross-sections. Cross-sections follow Alkauskas, Yan and Van de Walle (Phys. Rev. B 90, 075202), on each method's anharmonic curves. All take HSE06's electron–phonon coupling with the bands within 26 meV of the edge, uncorrected for the cell's charge, and a point charge's Sommerfeld factor at HSE06's harmonic mean mass. That analysis is by our own code. There is no spin–orbit coupling, dispersion term, vibrational entropy or narrowing of the gap by vibrations.", "lab_check": {"result": "This kind missed most of the marks that were set before it was compared with measurements. Only its levels passed. The figures are HSE06's, mostly for Si, Ge and GaN, and no gate oxide or silicon nitride was checked.", "levels": "Passed in HSE06 and DD-r²SCAN, and missed in the other two. 55 of 57 were found, and missed by 0.13 eV on average (10% of the gap), and by up to 0.67. DD-r²SCAN's missed by 0.13, HISS's by 0.18 and r²SCAN's by 0.28. Differences within a host missed by 0.14 eV, which is 90% of their mean size, though those over 0.2 eV had the right sign in 93% of pairs. The only three in oxides (Ga₂O₃ and ZnO) were all about 0.4 eV too shallow (34 to 71% of their depth). HSE06's gaps of GaN and AlN are 8% too narrow, and the other hybrids' 5 to 16% too wide. Oxides' gaps may be further off.", "relaxation_energies": "Missed. 20 were too large by 0.17 eV on average (53% of the measured mean), as an offset and not a factor, and the other hybrids' were larger still. In GaN about 0.07 eV of that comes from how the measured ones are defined. Changes within a host were good to 28%, and those over 0.1 eV had the right sign in 96% of pairs. Ten phonon energies were 37% too low, largely as they leave out the ions beyond the cell.", "light": "Missed. All 16 energies were too low, by 0.45 eV on average (17%; DD-r²SCAN's missed by 12% and HISS's by 11%) and by up to 1.3 in ZnO, though changes over 0.2 eV within a host all had the right sign. Ten widths in GaN were within 11% on average, but their order was unreliable.", "cross_sections": "Missed badly. 30 of 44 got a value. The 16 that release under three times their relaxation energy were off by a median factor of 10, and by up to 10⁵. The other 14 were off by a median factor of about 6,000, and by up to 10¹⁰ or more, nearly all too low, as were all 7 at attractive centres.", "barriers": "Missed. The cross-sections' own had a value for only 11, which missed by 0.02 eV on average, or as much as their size. Of the 16 classical barriers on the curves, 8 were under 0.1 eV, and the rest were 0.12 to 2.3 eV. So a high barrier or a small cross-section here doesn't show that the real capture is slow."}, "known_error": "A random sample, of 69 levels of 25 defects, was repeated in HSE06 in a cell about twice as large, at one k-point. In gaps over 2 eV the levels moved by 0.3% of the gap on average, the relaxation energies by 1.5% of their mean and the barriers by 5% of theirs. In narrower gaps those were 1.3%, 7% and 27%, the last mostly in a few cases. Cross-sections typically moved under twofold, but at worst by over 10⁵ (in Ge). By the later, fuller set of those repeats, about one in nine distances between the minima, and one in seven Huang–Rhys factors, moved by 10% or more. Searching 26 crossings in all coordinates changed their barriers by about 20% of their mean, and lowered 5 by over 0.1 eV. In a small cell, VASP's HSE06 repeated 172 sums of the two relaxation energies to 0.3% of their mean in the wider gaps, and to 0.5% in the narrower. In one more it ended in another electronic state, and was 55% higher. A barrier that rests on an extended curve is rough. Searching 47 defects again, with three times the random moves, found a state that was over 0.1 eV lower at 5 of their 154 stable charges (3%), all in oxides.", "definitions": "Q is the mass-weighted distance along the straight line from the higher charge's minimum (x = 0) to the lower's (x = 1). A charge's relaxation energy is its energy at the other's structure above its own minimum. Its phonon energy is from the cell's curvature along Q about that minimum, and its Huang–Rhys factor counts the phonons in its relaxation. A barrier on the curves is the least classical energy at which the two states meet, with the carrier at its band's edge. Tunnelling or a crossing off the line can make a real activation energy far lower, and a repulsive centre's field adds to it. Marcus's is (released − λ)²/4λ, for the mean relaxation energy λ, where the two are within twofold. A capture is inverted if it releases more than the final charge's relaxation energy. Light's energies are vertical ones, between the level and that band's edge. They're given where they lie in the gap and both charges keep the carrier on the defect, and don't show that it glows. A width is at half height, for a Gaussian. It takes one vibration along the line for all those in the cell, and so is narrower than they would give wherever soft and stiff ones both take part. A cross-section is for direct capture by many phonons alone, into one final structure, and is the coefficient over √(3kT/m), with the density-of-states mass. It leaves out capture through excited or hydrogen-like states, other vibrations, Auger capture and light, so a real one can be far larger. The carrier is taken to be in its band, though many oxides trap holes by themselves. A host's atom between the sites, with an empty site beside it, has sometimes just swung aside by about 1 Å, with its bonds whole. A small v is a vacancy.", "notes_with_values_in_HSE06_unless_they_name_another_method": ["Some of these results are doubtful; see the notes after them."], "band_gap_eV": {"HSE06": 6.54, "DD-r²SCAN": 8.62, "HISS": 7.81, "r²SCAN": 5.69}, "level_above_valence_band_eV": {"HSE06": 4.32, "DD-r²SCAN": 5.61, "HISS": 5.09, "r²SCAN": 3.59}, "distance_between_the_minima_u½Å": {"HSE06": 1.24, "DD-r²SCAN": 1.28, "HISS": 1.28, "r²SCAN": 1.22}, "longest_move_of_an_atom_Å": {"HSE06": 0.11, "DD-r²SCAN": 0.12, "HISS": 0.12, "r²SCAN": 0.11}, "part_of_each_relaxation_energy_from_ions_beyond_the_cell_eV": 0.42, "states": [{"charge": 1, "net_spin_μB": 1, "structure_in_HSE06": "One Sn lies on a 6-fold site of Mg, with 6 O at 2.18 Å.", "relaxation_energy_eV": {"HSE06": 1.35, "DD-r²SCAN": 1.47, "HISS": 1.49, "r²SCAN": 1.31}, "phonon_energy_meV": {"HSE06": 72, "DD-r²SCAN": 74, "HISS": 75, "r²SCAN": 71}, "Huang_Rhys_factor": {"HSE06": 18.0, "DD-r²SCAN": 19.0, "HISS": 19.0, "r²SCAN": 17.0}}, {"charge": 0, "net_spin_μB": 0, "structure_in_HSE06": "One Sn lies on a 6-fold site of Mg, with 6 O at 2.29 to 2.30 Å.", "relaxation_energy_eV": {"HSE06": 1.36, "DD-r²SCAN": 1.51, "HISS": 1.54, "r²SCAN": 1.31}, "phonon_energy_meV": {"HSE06": 74, "DD-r²SCAN": 76, "HISS": 77, "r²SCAN": 73}, "Huang_Rhys_factor": {"HSE06": 17.0, "DD-r²SCAN": 19.0, "HISS": 19.0, "r²SCAN": 17.0}}], "electron_capture": {"reaction": "Sn_Mg(+1) + e⁻ → Sn_Mg(0)", "centre": "attractive", "energy_released_eV": {"HSE06": 2.22, "DD-r²SCAN": 3.01, "HISS": 2.72, "r²SCAN": 2.1}, "barrier_rests_on_an_extended_curve_in": "DD-r²SCAN and HISS", "Marcus's_barrier_eV": {"HSE06": 0.14, "DD-r²SCAN": 0.39, "HISS": 0.24, "r²SCAN": 0.12}, "emitted_light_eV": {"HSE06": 0.85, "DD-r²SCAN": 1.5, "HISS": 1.18, "r²SCAN": 0.79}, "its_width_at_0_K_eV": {"DD-r²SCAN": 0.79, "HISS": 0.8}, "absorbed_light_that_frees_the_carrier_eV": {"HSE06": 3.57, "DD-r²SCAN": 4.48, "HISS": 4.21, "r²SCAN": 3.41}, "direct_multiphonon_cross_section_at_300_K_cm²": {"HSE06": 7.9e-14, "DD-r²SCAN": 8.8e-16, "HISS": 1.6e-14, "r²SCAN": 1e-13}, "its_range_among_the_hybrids_in_decades": 2.0, "in_HSE06": {"coupling_eV_per_u½Å": 0.31, "coupling_taken_at": "Sn_Mg(0)", "Sommerfeld_factor_at_300_K": 9.9, "coefficient_at_300_K_cm³_per_s": 1.6e-06, "cross_section_cm²": {"150 K": 1.3e-13, "450 K": 7.5e-14}, "its_activation_energy_near_300_K_eV": -0.01}}, "hole_capture": {"reaction": "Sn_Mg(0) + h⁺ → Sn_Mg(+1)", "centre": "neutral", "energy_released_eV": {"HSE06": 4.32, "DD-r²SCAN": 5.61, "HISS": 5.09, "r²SCAN": 3.59}, "barrier_on_the_curves_eV": {"DD-r²SCAN": "over 2.5", "HISS": "over 2.5"}, "Marcus's_barrier_eV": {"HSE06": 1.62, "DD-r²SCAN": "over 2.5", "HISS": 2.11, "r²SCAN": 0.99}, "emitted_light_eV": {"HSE06": 2.97, "DD-r²SCAN": 4.14, "HISS": 3.6, "r²SCAN": 2.28}, "its_width_at_0_K_eV": {"HSE06": 0.75, "DD-r²SCAN": 0.78, "HISS": 0.78, "r²SCAN": 0.73}, "absorbed_light_that_frees_the_carrier_eV": {"HSE06": 5.68, "DD-r²SCAN": 7.12, "HISS": 6.63, "r²SCAN": 4.9}, "doubts_on_the_cross_section": "In HSE06 the capture releases over three times its relaxation energy, where one vibration gives far too little, and other routes usually take over. The coupling along the line is very weak, as it is where symmetry forbids it, so other vibrations, or a band just past the edge, may carry the capture.", "direct_multiphonon_cross_section_at_300_K_cm²": {"HSE06": "under 1e-24", "DD-r²SCAN": "under 1e-24", "HISS": "under 1e-24", "r²SCAN": "under 1e-24"}, "in_HSE06": {"coupling_eV_per_u½Å": 0.0004, "coupling_taken_at": "Sn_Mg(+1)", "Sommerfeld_factor_at_300_K": 1.0}}, "agreement_between_methods": {"the_level_lies": {"in the gap's upper half": "HSE06, DD-r²SCAN, HISS and r²SCAN"}, "the_lower_barrier_on_the_curves_is": {"the electron's": "HSE06, DD-r²SCAN, HISS and r²SCAN"}, "the_electron's_capture_is": {"inverted": "HSE06, DD-r²SCAN, HISS and r²SCAN"}, "the_hole's_capture_is": {"inverted": "HSE06, DD-r²SCAN, HISS and r²SCAN"}, "range_of_λ_among_the_hybrids_as_percent_of_its_mean": 11}, "atoms_in_HSE06": {"orbital_that_takes_the_carrier": "By Löwdin's projections at x = 0.5 and one k-point, which can make like atoms differ, it has 41% on Sn1 (mostly s), 8% on O5 (mostly p), 8% on O2 (mostly p), 8% on O6 (mostly p), 8% on O3 (mostly p) and 8% on O1 (mostly p), and 1% on the half of the atoms that is furthest from the defect.", "bonds_and_near_distances_that_change_most_Å_from_+1_to_0": ["O6–Sn1 2.185 → 2.297", "O5–Sn1 2.184 → 2.296", "O3–Sn1 2.183 → 2.296", "O4–Sn1 2.184 → 2.296", "O1–Sn1 2.183 → 2.295", "O2–Sn1 2.183 → 2.294"], "columns": "atom | place at x = 0, in Å from the defect's middle | move to x = 1, in Å | moments at x = 0 and 1, in μB | Bader charges likewise", "nearest_atoms": ["Sn1 | 0.00 0.00 0.00 | 0.00 0.00 0.00 | 0.32 0.00 | 1.94 1.39", "O1 | 2.18 0.00 0.00 | 0.11 0.00 0.00 | 0.09 0.00 | -1.64 -1.68", "O2 | 0.00 0.00 -2.18 | 0.00 0.00 -0.11 | 0.09 0.00 | -1.64 -1.68", "O3 | -2.18 0.00 0.00 | -0.11 0.00 0.00 | 0.09 0.00 | -1.64 -1.68", "O4 | 0.00 2.18 0.00 | 0.00 0.11 0.00 | 0.09 0.00 | -1.64 -1.68", "O5 | 0.00 0.00 2.18 | 0.00 0.00 0.11 | 0.09 0.00 | -1.64 -1.68", "O6 | 0.00 -2.19 0.00 | 0.00 -0.11 0.00 | 0.09 0.00 | -1.64 -1.68"]}, "curves_in_HSE06": {"columns": "x | Q in u½Å | the cell's energy in eV above its own minimum, of Sn_Mg(+1) | of Sn_Mg(0). Brackets mark a point that the curve leaves out, as one charge's electrons are changing their state there or before it, and a dash one that wasn't obtained.", "points": ["-2.00 | -2.47 | 2.671 | –", "-1.28 | -1.58 | 1.308 | (3.473)", "-0.80 | -0.99 | 0.582 | (2.567)", "-0.39 | -0.48 | 0.139 | 1.695", "0.00 | 0.00 | 0.000 | 0.942", "0.25 | 0.31 | 0.059 | 0.544", "0.50 | 0.62 | 0.236 | 0.246", "0.75 | 0.93 | 0.528 | 0.062", "1.00 | 1.24 | 0.934 | 0.000", "1.38 | 1.70 | 1.756 | 0.143", "1.77 | 2.19 | 2.879 | 0.602", "2.17 | 2.68 | 4.300 | 1.402", "2.59 | 3.20 | 6.083 | 2.603"]}, "host_crystal": {"primitive_cell_Å": ["2.1019 -2.1019 0.0000", "-2.1019 0.0000 -2.1019", "2.1019 2.1019 0.0000"], "supercell_matrix": [[1, 4, 5], [-1, -2, 3], [3, -2, -1]], "nearest_image_Å": 12.6, "means_over_directions_in_r²SCAN": {"optical_permittivity": 3.01, "static_permittivity": 9.8, "mean_longitudinal_optical_phonon_meV": 89}, "masses_of_one_band_and_valley_in_HSE06": {"electron": {"density_of_states": 0.36, "harmonic_mean": 0.36}, "hole": {"density_of_states": 2.3, "harmonic_mean": 0.86}}}, "notes_on_the_results": {"notes_with_values_in_HSE06_unless_they_name_another_method": ["Sn_Mg(+1) is never the lowest charge (a negative U), by at least 0.16 eV: +2 and 0 are equal at 4.48 eV from the valence band's edge."]}, "run_times": ["HSE06 relaxation and search for lower electronic states in our DFT code, 3 runs (160 atoms): 17 to 21 s each on one H100.", "HSE06 in our DFT code: both charges' relaxations, the points of both curves, and the searches for lower electronic states (160 atoms): 162 s on one H100.", "HSE06 relaxation of the perfect supercell, and band edges in the primitive cell, in our DFT code (160 atoms): 14 s on one H200.", "HSE06 electron–phonon couplings with the band edges in our DFT code (160 atoms): 130 s on one H100.", "DD-r²SCAN in our DFT code: both charges' relaxations, the points of both curves, and the searches for lower electronic states (160 atoms): 222 s on one H100.", "DD-r²SCAN relaxation of the perfect supercell, and band edges in the primitive cell, in our DFT code (160 atoms): 20 s on one H200.", "HISS in our DFT code: both charges' relaxations, the points of both curves, and the searches for lower electronic states (160 atoms): 190 s on one H100.", "HISS relaxation of the perfect supercell, and band edges in the primitive cell, in our DFT code (160 atoms): 35 s on one H200.", "r²SCAN in our DFT code: both charges' relaxations, the points of both curves, and the searches for lower electronic states (160 atoms): 645 s on 32 vCPUs (Intel Xeon 6975P-C).", "r²SCAN relaxation of the perfect supercell, and band edges in the primitive cell, in our DFT code (160 atoms): 13 s on 32 vCPUs (AMD EPYC)."]}